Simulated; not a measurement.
{"formula": "Ti2Ta3Nb2", "space_group": "C2/m", "property": "relaxed structure and formation energy", "method": {"name": "r²SCAN", "program": "dft", "known_error": "On alloys and other crystals with few anions or none in our tests, it missed measured formation enthalpies by 0.05 eV per atom and volumes by 1.5% on average. Its competing phases and elements may have used any of our builds. Put on one zero, their energies agreed within 0.13 meV per atom in nine of ten, but about one magnetic run in fifty ended in another state."}, "notes": ["A learned potential took the relaxation's first steps, and DFT finished it. No distortion of lower symmetry was looked for, except any that an order of spins or orbitals brings, so the crystal may be unstable against one.", "The values with spin–orbit coupling rest on a further run, with no atom moved. All the others leave it out.", "The hull is built from a list of measured and predicted phases of these elements, in the same method. Most of those were relaxed by a learned potential and then loosely by DFT, which in a few left the potential's cell as it was.", "In our tests the cohesive energies of 22 transition metals missed by 0.4 eV per atom on average, and a compound carries its elements' errors in proportion.", "The states at the Fermi level are averaged over about 0.1 eV.", "A label such as Ta1 counts that element's sites, in the structure's order.", "The formation energy is relative to ω-Ti (lower in r²SCAN than its usual form), bcc Ta and bcc Nb.", "Our list of phases has no other structure of this formula, so none was compared."], "values": {"formation_energy_eV_per_atom": 0.038, "energy_above_hull_meV_per_atom": 43, "cohesive_energy_eV_per_atom": 6.55, "band_gap_eV": 0.0, "states_at_fermi_level_per_eV_per_atom": 1.42, "unenhanced_sommerfeld_coefficient_mJ_per_K2_per_mol_of_atoms": 3.36, "density_g_per_cm3": 11.01, "volume_Å3_per_atom": 17.77, "magnetic_order": "none", "formation_energy_with_spin_orbit_eV_per_atom": 0.034, "band_gap_with_spin_orbit_eV": 0.0, "states_at_fermi_level_with_spin_orbit_per_eV_per_atom": 1.42, "dimensions_of_bonding": 3, "is_polar": false, "nearest_neighbours_Å": {"Ta–Nb": 2.81, "Ti–Nb": 2.83}, "neighbours": {"Ti": "4 Nb (2 at 2.83 and 2 at 3.35 Å), 2 Ti at 2.84 Å and 8 Ta at 2.86 to 3.29 Å", "Ta1": "8 Nb (4 at 2.84 and 4 at 3.30 Å), 2 Ta at 2.84 Å and 4 Ti (2 at 2.92 and 2 at 3.25 Å)", "Ta2": "2 Nb at 2.81 and 3.32 Å, 6 Ta (2 at 2.82, 2 at 2.84 and 2 at 3.41 Å) and 6 Ti at 2.86 to 3.29 Å", "Nb": "6 Ta (3 at 2.81 to 2.84 and 3 at 3.30 to 3.32 Å), 4 Ti (2 at 2.83 and 2 at 3.35 Å) and 4 Nb (2 at 2.84, 1 at 2.86 and 1 at 3.26 Å)"}, "lowest_mixture_of_other_formulas": [{"formula": "Ta2Nb3", "space_group": "C2/m", "share_of_atoms": 0.476, "formation_energy_eV_per_atom": -0.005, "structure_is_by_analogy": true}, {"formula": "Ti", "share_of_atoms": 0.286}, {"formula": "Ta", "space_group": "P-42_1m", "share_of_atoms": 0.238, "formation_energy_eV_per_atom": -0.01, "lies_below_the_elements_reference": true, "structure_is_from": "the Materials Project"}], "energy_above_that_mixture_meV_per_atom": 43}, "structure": {"cell": {"a": 18.941, "b": 4.643, "c": 2.841, "beta": 95.39}, "sites": [["Ti", "4i", 0.1443, 0, 0.4642], ["Ta", "2a", 0, 0, 0], ["Ta", "4i", 0.2872, 0, 0.8872], ["Nb", "4i", 0.4288, 0, 0.2811]], "relaxed_in": "r²SCAN", "before_relaxation": {"source": "a calculated one from the Alexandria database", "space_group": "C2/m", "cell": {"a": 18.95, "b": 4.659, "c": 2.853, "beta": 95.01}, "sites": [["Ti", "4i", 0.1442, 0, 0.4609], ["Ta", "2a", 0, 0, 0], ["Ta", "4i", 0.2868, 0, 0.8834], ["Nb", "4i", 0.4284, 0, 0.2821]]}}, "notes_on_the_results": {"notes": ["The relaxed crystal is itself among the listed phases, one from Alexandria.", "No lower state came from starting with parallel or opposed spins. The first, coarse run had moments, which died in the relaxation."]}, "run_times": {"relaxation_and_ground_state": ["The learned potential PET-MAD, first guess at the structure, which DFT may not use (7 atoms): 12 s on 4 vCPUs (AMD EPYC).", "r²SCAN single point, 17 runs (7 atoms): from 9 s (288 k-points, light settings) to 28 s (270 k-points, spin-polarised, light settings) on 4 vCPUs (AMD EPYC), summing to 5.1 min.", "r²SCAN single point, 7 runs: from 10 s (7 atoms, 768 k-points) to 20 s (14 atoms, 140 k-points, spin-polarised, light settings) on 16 vCPUs (AMD EPYC), summing to 1.9 min.", "r²SCAN relaxation, 3 runs (7 atoms): from 19 s (768 k-points, 5 steps) to 24 s (320 k-points, spin-polarised, 6 steps) on 16 vCPUs (AMD EPYC), summing to 66 s.", "r²SCAN single point with band energies (7 atoms, 378 k-points, bands at 478 k-points): 12 s on 16 vCPUs (AMD EPYC).", "r²SCAN single point with density of states (7 atoms, 180 k-points, 1,440-point k-mesh for the density of states): 10 s on 16 vCPUs (AMD EPYC).", "r²SCAN+SOC single point with density of states (7 atoms, 180 k-points, 1,440-point k-mesh for the density of states): 27 s on 16 vCPUs (AMD EPYC).", "Together these used 81 vCPU-minutes."]}}